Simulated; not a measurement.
{"formula": "ScCo2", "space_group": "Fd-3m", "property": "plasma frequency and Fermi velocity", "method": {"name": "r²SCAN", "program": "The DFT code and BoltzTraP2 26.3.1", "known_error": "In our tests on 28 metals, its plasma frequencies missed the measured ones by 13% in the median and were mostly too high, most of all in the magnets Fe and FeSn, at 1.7 and 2.6 times the measured."}, "notes": ["BoltzTraP2 interpolated the bands from 104 irreducible k-points. The sums over the Fermi surface are at 300 K, without spin–orbit coupling. The plasma frequency is Drude's, unscreened. All electrons are taken to have one mean free path λ, which isn't calculated. Correlations that make electrons heavier are left out.", "These are the figures of the magnetic order that is given, and can change much with that order.", "The remaining notes are on the crystal's structure and ground state.", "r²SCAN can give a metal moments that are too large, or that the real one lacks, and can choose the wrong order."], "values": {"plasma_frequency_eV": 3.59, "rms_fermi_velocity_1e5_m_per_s": 2.69, "resistivity_times_mean_free_path_1e-16_ohm_m2": 12.5, "spin_polarisation_of_current_percent": 37}, "structure": {"origin_choice": 2, "cell": {"a": 6.896}, "sites": [["Sc", "8a", 0.125, 0.125, 0.125], ["Co", "16d", 0.5, 0.5, 0.5]], "relaxed_in": "r²SCAN", "starting_structure": "a measured one from the Crystallography Open Database"}, "ground_state": {"method": "r²SCAN", "program": "dft", "energy_above_hull_meV_per_atom": 0, "magnetic_order": "ferromagnetic"}, "notes_on_the_results": {"notes": ["The mean plasma frequency is 2.97 eV for the majority spin and 2.02 eV for the minority spin, which add in squares. In these sums the two spins have 0.18 and 0.75 states per eV and atom, with root-mean-square velocities of 5.00 and 1.69 × 10⁵ m/s. With one relaxation time, the current's spin polarisation is 37%, in favour of the majority spin."]}, "run_times": {"this_property": ["r²SCAN single point with band energies, 2 runs (6 atoms, 10×10×10 k-mesh, spin-polarised): 14 s (bands at 104 k-points) and 34 s (bands at 45 k-points) on 4 vCPUs (AMD EPYC).", "r²SCAN single point with band energies (6 atoms, 10×10×10 k-mesh, bands at 320 k-points, spin-polarised): 11 s on 16 vCPUs (AMD EPYC).", "BoltzTraP2, band interpolation and Boltzmann transport, 2 runs (6 atoms, 13 bands): 8 s (104 irreducible k-points) and 9 s (45 irreducible k-points) on 4 vCPUs (Intel Xeon).", "Together these used 7.3 vCPU-minutes."]}}